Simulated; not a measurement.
{"formula": "CoPtRuO6", "space_group": "P-31c", "property": "lattice thermal conductivity", "of": {"temperature_K": 600}, "method": {"name": "the phonons' Boltzmann equation with three-phonon, four-phonon and isotope scattering but none by electrons or spins, and wave-like tunnelling between branches, on forces from r²SCAN+U", "program": "The DFT code, phono3py 4.13 and FourPhonon 1.3, with our own scripts for the force constants", "known_error": "In our test on six metals, against the lattice's part in published calculations that have the electrons' scattering, three came within 15% and three were about 2 to 4 times too high, and four carbides and nitrides that we checked for their high values were 4 to 9 times too high."}, "notes": ["The crystal is taken as perfectly ordered, and any mixing of its elements on one kind of site, as in a solid solution, would usually lower the conductivity, and greatly if their masses differ widely.", "The conductivity is a mean over directions, for the perfect lattice as it is at 0 K, whether or not that survives to this temperature.", "The force constants were fitted to the forces in 78 randomly displaced supercells, without the long-range forces of Born charges, which need a gap.", "The forces are those of the ferrimagnetic state that was calculated, at 0 K. Heat that the spins carry is left out, and so is their scattering of phonons. That scattering would lower the lattice's part, above all where the spins are disordered.", "The strongest bonds set the cubic forces' share, which says little of a loosely held atom.", "The carriers' medians are weighted by the heat that each mode carries, and that of the free path needn't be the product of the other two. These medians follow whichever modes still carry the heat, so more scattering can raise them.", "Branches are counted from the lowest at each wavevector.", "The phonons' mesh has 405 wavevectors, and a listed mode's share of the heat is that of all its equivalent wavevectors together. The modes nearest Γ also stand for the longer waves that the mesh misses, so their shares, and those of the lowest frequencies, depend on the mesh.", "Tunnelling between branches is in the conductivity, and is left out of the shares of the heat and of the medians.", "The heat capacity and the diffusivity too are the vibrations' alone.", "The supercells' electrons are smeared by 0.2 eV, which weakens any anomaly that comes from the Fermi surface.", "Wavevectors q are in the reciprocal axes of the conventional cell.", "The values leave out spin–orbit coupling.", "The remaining notes are on the crystal's structure and ground state.", "The magnetic orders were compared without spin–orbit coupling, which is strong on Ru, and can change which is lowest.", "r²SCAN+U can choose the wrong magnetic order, or give one to a crystal that really has none."], "caution": "Some of these results are doubtful; see the notes after them.", "structure": {"cell": {"a": 5.077, "c": 8.609}, "sites": [["Co", "2b", 0, 0, 0], ["Pt", "2c", "1/3", "2/3", 0.25], ["Ru", "2d", "2/3", "1/3", 0.25], ["O", "12i", 0.006, 0.3506, 0.6274]], "relaxed_in": "r²SCAN+U (U = 2.3 eV on Co)", "starting_structure": "a calculated one from the Alexandria database"}, "values": {"conductivity_W_per_m_K": 4.2, "conductivity_by_axis_W_per_m_K": {"a": 4.7, "b": 4.7, "c": 3.2}, "isotopically_pure_conductivity_W_per_m_K": 4.2, "conductivity_in_100_nm_grains_W_per_m_K": 3.4, "conductivity_by_axis_within_one_100_nm_grain_W_per_m_K": {"a": 3.9, "b": 3.9, "c": 2.5}, "frequency_below_which_heat_is_carried_in_100_nm_grains_cm-1": {"50%": 84, "90%": 206}, "percent_of_heat_by_the_lowest_three_branches_in_100_nm_grains": 58, "lattice_thermal_diffusivity_mm2_per_s": 1.2, "isochoric_heat_capacity_MJ_per_m3_K": 3.59, "heat_carriers": {"median_free_path_nm": 14, "median_speed_km_per_s": 2.7, "median_lifetime_ps": 4.6, "percent_of_heat_capacity_that_carries_half_the_heat": 1.3}, "frequency_below_which_heat_is_carried_cm-1": {"50%": 76, "90%": 187}, "percent_of_heat_by_frequency_cm-1": {"0 to 50": 28, "50 to 100": 43, "100 to 150": 14, "150 to 200": 7, "200 to 250": 2, "250 to 300": 2, "over 300": 5}, "percent_of_heat_by_branch": {"1": 21, "2": 23, "3": 19, "4": 7, "5": 8, "6": 5, "7 to 54": 17}, "modes_that_carry_the_most_heat": [{"branch": 1, "at": "q = (1/9, 0, 1/5)", "equivalent_wavevectors": 12, "frequency_cm-1": 30, "speed_km_per_s": 2.8, "lifetime_ps": 27, "percent_of_heat": 5.4}, {"branch": 3, "at": "q = (1/9, 0, 0)", "equivalent_wavevectors": 6, "frequency_cm-1": 50, "speed_km_per_s": 5.8, "lifetime_ps": 9.7, "percent_of_heat": 4.9}, {"branch": 2, "at": "q = (1/9, 0, 0)", "equivalent_wavevectors": 6, "frequency_cm-1": 30, "speed_km_per_s": 3.5, "lifetime_ps": 24, "percent_of_heat": 4.5}, {"branch": 3, "at": "q = (0, 0, 1/5)", "equivalent_wavevectors": 2, "frequency_cm-1": 36, "speed_km_per_s": 4.5, "lifetime_ps": 40, "percent_of_heat": 4.0}, {"branch": 3, "at": "q = (1/9, 0, 1/5)", "equivalent_wavevectors": 12, "frequency_cm-1": 63, "speed_km_per_s": 5.3, "lifetime_ps": 4.5, "percent_of_heat": 3.2}, {"branch": 2, "at": "q = (1/9, 0, 1/5)", "equivalent_wavevectors": 12, "frequency_cm-1": 34, "speed_km_per_s": 3.4, "lifetime_ps": 9.0, "percent_of_heat": 2.7}, {"branch": 2, "at": "q = (2/9, 0, 1/5)", "equivalent_wavevectors": 12, "frequency_cm-1": 58, "speed_km_per_s": 3.2, "lifetime_ps": 7.5, "percent_of_heat": 1.6}, {"branch": 5, "at": "q = (2/9, 0, 1/5)", "equivalent_wavevectors": 12, "frequency_cm-1": 101, "speed_km_per_s": 4.5, "lifetime_ps": 3.4, "percent_of_heat": 1.4}], "heat_capacity_weighted_anharmonic_linewidth_percent_of_frequency": 2.3, "cubic_forces_at_classical_thermal_displacements_percent_of_harmonic": 21, "four_phonon_percent_of_heat_carrying_phonons_scattering": 7, "tunnelling_percent_of_conductivity": 9}, "ground_state": {"method": "r²SCAN+U", "program": "dft", "energy_above_hull_meV_per_atom": 88, "magnetic_order": "ferrimagnetic", "kind_of_order_is_decided_in_this_method": false}, "notes_on_the_results": {"notes": ["In r²SCAN+U the crystal has no gap, or one of under 0.1 eV. Heat that electrons carry, which is most of a good metal's, is left out, and so is their scattering of phonons. In our test, InAs, InSb and black phosphorus, whose calculated gaps are under 0.1 eV, came within 13% of their measured conductivities. Cu, TiC and θ-TaN came within 15% of the lattice's part in published calculations that have that scattering, but W was 4 times as high. Al was about 2 to 3.5 times as high as published even without it. TiN, HfN, TaC and NbC, which were checked for their high values, were 4 to 9 times as high as published lattice parts.", "The conductivity would be 8% higher without four-phonon scattering, and 1% higher in the relaxation-time approximation.", "Our own correction for the longest sound waves, which phono3py's mesh samples poorly, gives 11% of the conductivity.", "The grains' walls are taken to scatter every phonon. The conductivity in grains includes 0.38 W/(m K) of tunnelling, which was calculated again with the walls' scattering added to the modes' widths. The values by axis within one grain include tunnelling.", "Tunnelling isn't calculated again for the mean values without four-phonon scattering and with one isotope of each element, but is held at 0.38 W/(m K).", "By the fitted force constants, the lowest optical mode at Γ is 82 cm⁻¹, moving the atoms mostly perpendicular to c, with 55% of its kinetic energy on Pt, 25% on Ru and 19% on O; and the lowest mode of the waves that double the cell, at A, is 56 cm⁻¹, moving the atoms mostly perpendicular to c, with 47% of its kinetic energy on Pt, 23% on Ru and 20% on O. A mode can be low because its atoms are heavy, so these shares needn't show which atom is held most loosely.", "A separate calculation of its harmonic spectrum, by frozen waves, found no imaginary mode at its own wavevectors.", "The remaining notes are on the crystal's structure and ground state.", "The magnetic order is undecided, since the lowest states are too close to rank with confidence.", "The crystal comes out as a metal with its U, which suits insulators: a U favours moments, and an order of charges or orbitals that would open a gap can be missed."]}, "run_times": {"this_property": ["Drawing of randomly displaced supercells: 2 s on 4 vCPUs (AMD EPYC).", "r²SCAN+U single point, 82 runs (spin-polarised): from 53 s (54 atoms, 30 k-points) to 20 min (90 atoms, 30 k-points) on 16 vCPUs (AMD EPYC), summing to 4.0 h.", "phono3py and FourPhonon, phonon Boltzmann transport with three-phonon scattering and randomly sampled four-phonon processes, after a fit of force constants to given forces (18 atoms, 405 three-phonon q-points): 3.3 min on 16 vCPUs (Intel Xeon).", "Together these used 65 vCPU-hours."]}}